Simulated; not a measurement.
{"formula": "Ca3Si9B36C", "space_group": "R3m", "property": "refractive index and optical absorption", "method": {"name": "r²SCAN by independent particles, moved to HSE06's gap, without excitons, local fields, phonons or spin–orbit coupling", "program": "dft", "known_error": "In our tests on 54 crystals with direct gaps over 1.2 eV, it missed the refractive index measured below the gap by 3% on average, while Abbe numbers were about a quarter too high, and absorption near the edge was often only half the measured."}, "notes": ["The onsets share the error of HSE06's gap. In our tests on 150 semiconductors to which it gave 1 to 4 eV, HSE06 missed the measured gap by 0.3 eV on average, and was up to about 1 eV too narrow in ionic ones.", "The remaining notes are on the crystal's structure and ground state.", "The gap in r²SCAN is typically 20 to 30% too narrow, by our tests."], "values": {"refractive_index_at_long_wavelengths": 2.9, "electronic_permittivity": 8.43, "refractive_index_at_589_nm": 3.1, "refractive_index_at_589_nm_by_polarisation": {"across c": 3.13, "along c": 3.05}, "birefringence_at_long_wavelengths": 0.057, "birefringence_at_589_nm": 0.081, "abbe_number": null, "onset_of_direct_absorption_at_1_per_μm_eV": 3.02, "onset_above_band_gap_eV": 0.6, "onset_of_direct_absorption_at_10_per_μm_eV": 3.53, "direct_absorption_at_589_nm_per_μm": 0, "efficiency_of_an_ideal_solar_cell_0.5_μm_thick_by_direct_absorption_percent": 4.0}, "structure": {"cell": {"a": 10.146, "c": 16.558}, "sites": [["Ca", "9b", 0.1661, 0.8339, 0], ["Si", "3a", 0, 0, 0.0945], ["Si", "3a", 0, 0, 0.2364], ["Si", "3a", 0, 0, 0.7116], ["Si", "9b", 0.1325, 0.8675, 0.2728], ["Si", "9b", 0.1999, 0.8001, 0.7288], ["B", "9b", 0.0858, 0.9142, 0.5632], ["B", "9b", 0.1432, 0.8568, 0.3982], ["B", "9b", 0.1855, 0.8145, 0.6034], ["B", "9b", 0.2366, 0.7634, 0.4367], ["B", "18c", 0.0007, 0.1783, 0.8642], ["B", "18c", 0.0069, 0.2952, 0.5518], ["B", "18c", 0.0393, 0.3631, 0.4505], ["B", "18c", 0.1603, 0.4908, 0.1356], ["C", "3a", 0, 0, 0.6006]], "relaxed_in": "r²SCAN", "starting_structure": "a guess, made by putting other elements into another crystal's structure, and relaxing or resizing it with learned potentials"}, "ground_state": {"method": "r²SCAN", "program": "dft", "energy_above_hull_meV_per_atom": 0, "magnetic_order": "none"}, "notes_on_the_results": {"notes": ["Every transition is moved up by 0.55 eV, which makes the least direct gap 2.66 eV, as in HSE06. The band gap in HSE06 is 2.42 eV, and without phonons nothing is absorbed between the two.", "The transition across r²SCAN's least direct gap, at Γ, is forbidden or nearly so: its Kane energy 2|p|²/m is under 0.01 eV. The first transition at that point whose mean Kane energy is 1 eV or more lies 1.42 eV higher.", "Direct absorption that is under 1 per μm, but can still matter in a thick piece, begins at the least direct gap of 2.66 eV.", "The polarisations' onsets lie close together: their spread, from where one reaches 1 per μm to where all do, is 0.01 eV.", "Up to 10 eV, the mean ε₂, smoothed, has a peak of 14 at 5.8 eV.", "The mean index rises by 0.1720 from 656 to 486 nm, for an Abbe number of 12.2, which doesn't count, since the crystal absorbs at or near those wavelengths.", "Sunlight (AM1.5G) offers 7.2 mA/cm² above the band gap of 2.42 eV, of which a film 500 nm thick on a mirror, with no reflection at its front, absorbs 2.1 by direct transitions. With only the radiative loss of a perfect absorber with that gap, a film's efficiency would be 4.0%."]}, "run_times": {"this_property": ["HSE06 single point with band energies (49 atoms, 3×3×3 k-mesh, bands at 3 k-points): 66 s on 16 vCPUs (AMD EPYC).", "r²SCAN single point with independent-particle optics, 2 runs (49 atoms, 50 k-points): 18 s (1 k-point for the optics, 79 empty bands) and 5.8 min (134 empty bands) on 16 vCPUs (AMD EPYC).", "Together these used 1.9 vCPU-hours."]}}